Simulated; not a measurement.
{"formula": "MnUSe3", "space_group": "Cmcm", "property": "effective masses", "method": {"name": "r²SCAN without spin–orbit coupling or phonons, as the bare bands' conductivity masses, averaged over each edge's carriers at 300 K", "program": "The DFT code and BoltzTraP2 26.3.1", "known_error": "We have no test on magnets or on bands as narrow as its electrons', whose masses depend strongly on the functional, and whose real carriers often hop as small polarons."}, "notes": ["A carrier's mass is the harmonic mean over directions.", "The distance to the next band is the least at one k-point, among the states within 0.1 eV of the edge.", "The moments are held in their order, which a real crystal may have lost at 300 K. Another order, even of nearly the same energy, can halve or double a heavy mass.", "In reality an actinide's 5f bands are much changed by spin–orbit coupling and by correlation, which are left out, so the figures for any edge that is made of them are only a rough guide.", "Coordinates of k are in the reciprocal axes of the conventional cell.", "The remaining notes are on the crystal's structure and ground state.", "A partly filled 5f shell has several states in r²SCAN, and a calculation can end in one that is up to 0.1 eV per atom above the lowest, with another gap and another ranking of the magnetic orders.", "The ground state's moments on uranium are the spins alone, without the orbital moments that spin–orbit coupling brings. The real moments on uranium, and their order, may be quite different, or they may vanish.", "r²SCAN puts the filled 5f levels of uranium too high and the empty ones too low, so the real gap may be much wider than r²SCAN's.", "The ground state's two gaps alone don't show whether spin–orbit coupling has inverted the bands.", "With spin–orbit coupling a gap in r²SCAN is usually too narrow, unless the bands are inverted, so it needn't be nearer the real one than the gap without.", "r²SCAN can choose the wrong magnetic order, or give one to a crystal that really has none."], "caution": "Some of these results are doubtful; see the notes after them.", "structure": {"cell": {"a": 3.937, "b": 12.617, "c": 9.317}, "sites": [["Mn", "4a", 0, 0, 0], ["U", "4c", 0, 0.2484, 0.25], ["Se", "4c", 0, 0.913, 0.25], ["Se", "8f", 0, 0.3564, 0.5605]], "relaxed_in": "r²SCAN", "starting_structure": "a measured one from the Crystallography Open Database"}, "values": {"electron_mass_mₑ": 4.9, "electron_masses_by_direction_mₑ": {"along a": 3.0, "along b": 6.1, "along c": 8.7}, "electron_density_of_states_mass_mₑ": 7.5, "effective_density_of_conduction_states_at_300_K_per_cm3": 5.2e+20, "conduction_bottom_at": "near k = (0.33, 1, 0)", "distance_to_the_next_conduction_band_of_its_spin_eV": 0.16, "hole_mass_mₑ": 0.95, "hole_masses_by_direction_mₑ": {"along c": 0.56, "along a": 0.93, "along b": 3.3}, "hole_density_of_states_mass_mₑ": 1.0, "effective_density_of_valence_states_at_300_K_per_cm3": 2.5e+19, "valence_top_at": "Γ", "distance_to_the_next_valence_band_of_its_spin_eV": 0.01}, "ground_state": {"method": "r²SCAN", "program": "dft", "energy_above_hull_meV_per_atom": 7, "magnetic_order": "antiferromagnetic", "kind_of_order_is_decided_in_this_method": false}, "notes_on_the_results": {"notes": ["Spin–orbit coupling, which is left out, takes much of r²SCAN's gap, so the real masses may be far from these, and even several times lighter.", "HSE06 puts the conduction bottom at zone-boundary point k = (0, 1, 0.5), so the electrons' masses may differ from these.", "The gap of these bands, 0.36 eV, is well under HSE06's, 1.13, so their edges may be other states than the real ones, or have other shapes.", "The real crystal may be a metal, without these band edges.", "The remaining notes are on the crystal's structure and ground state.", "The magnetic order is undecided, since the lowest states are too close to rank with confidence.", "The gap depends on the order: in r²SCAN and on the same k-points, another state, with a net moment of 2.0 μB per formula unit, has a gap that is 0.08 eV narrower."]}, "run_times": {"this_property": ["r²SCAN single point with band energies, 6 runs (10 atoms, 160 k-points, spin-polarised): from 4.5 min (bands at 2 k-points) to 6.0 min (bands at 320 k-points) on 16 vCPUs (AMD EPYC), summing to 33 min.", "BoltzTraP2, band interpolation and Boltzmann transport (10 atoms, 12 bands, 573 irreducible k-points): 10 s on 4 vCPUs (AMD EPYC).", "Together these used 8.8 vCPU-hours."]}}